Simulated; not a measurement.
{"material": "WP₂ on Ge(111)", "family": "metallic compounds on silicon and germanium", "design": {"semiconductor": "Ge", "face": "(111)", "contact": "WP2"}, "name": "WP₂ on Ge(111)", "semiconductor": "Ge", "semiconductor_face": "(111)", "contact": "WP2", "contact_structure": "relaxed from COD 1537273", "contact_space_group": "Cmc2_1", "spin": "none, so any magnetic order is left out", "terminating_element": null, "segregated_element": null, "method": "Periodic cells of alternating semiconductor and contact, each with two interfaces and its own orientation of the contact, which takes the strain. The learned potential PET-MAD chose each cell's endings and arrangement. Our DFT code then relaxed all but the semiconductor's middle in r²SCAN (PAW, 480 eV). A barrier joins r²SCAN's Fermi level to the bulk's HSE06 band edges through the electrostatic potential in that middle, with spin–orbit coupling in the valence edge. It and the interface energy are means of the cell's two interfaces. The interface energy is against the bulk semiconductor and the strained contact, whose strain energy is the learned potential's, at the chemical potentials given, which are in the middle of any range that is left free, and against the pure element for any added atoms. That with no reservoir has each cell at the potentials that favour it least, of those that the two crystals allow. A relaxation has settled once its forces are under 0.12 eV/Å and the next step promises under 0.03 eV, or once they are under 0.35 eV/Å and two steps have gained under 0.03 eV.", "check_against_measurements": {"summary": "This method failed its comparison with measurements on such contacts. Against published barriers of 12 compound contacts on Si and Ge, half of them sputtered nitrides and most with one reading, it was 0.30 eV off (root mean square). The difference between two contacts was 0.36 eV off, which is worse than the 0.26 eV of predicting none, and had the right sign in only 7 of 18 pairs that differ by 0.2 eV or more. Three of the nitrides, including the worst miss, had an amorphous layer at the interface, which the calculation lacks, but it fails without them too. SiGe and interface energies are unchecked. So these values are this method's, and aren't known to be a real contact's.", "properties": {}}, "known_limit": "In the comparison with measurements, six of the seven contacts on Ge whose electron barriers were calculated under 0.35 eV measure 0.49 to 0.60 eV. So a low calculated electron barrier on Ge, or a high one for holes, is probably not a real contact's.", "notes": ["every interface is clean and at 0 K; the search lets the outer 3 to 4 Å of each crystal mix, which for a reactive metal can take up most or all of the contact, as that may be only 11 Å thick", "the search is short and can miss the lowest arrangement, and the barriers have no image lowering or band bending", "the k-mesh is shifted to leave out the zone's centre, so states at a band's very edge aren't sampled; a negative barrier means that the Fermi level lies in the band, and its size is rough", "VASP supplied the band edges' small steps from the k-mesh to the true extrema, and the spin–orbit shift"], "caution": "Some of these results are doubtful; see the notes after them.", "electron_barrier_eV": 0.59, "hole_barrier_eV": 0.06, "hse06_band_gap_eV": 0.65, "interface_energy_J_per_m2": 1.6, "interface_energy_with_no_reservoir_J_per_m2": 1.6, "values_are": "means over the cells", "cells_without_a_result": 0, "barrier_standard_error_eV": 0.08, "barrier_standard_error_is": "from the 0.14 eV by which such a contact's cells usually scatter", "chemical_potentials_against_the_elements_eV": {"Ge": 0.0, "W": -0.61, "P": -0.3}, "cells": [{"contact_face": "(010)", "contact_strains_percent": [2.3, -1.9], "area_angstrom2": 111.6, "formula": "Ge112P84W42", "electron_barrier_eV": 0.64, "hole_barrier_eV": 0.02, "interface_energy_J_per_m2": 1.5, "k_mesh": [4, 4, 1], "largest_force_eV_per_angstrom": 0.039, "relaxation_settled": true, "thickest_mixed_layer_angstrom": 0.0, "contact_atoms": 126, "contact_atoms_over_3.6_angstrom_from_the_semiconductors": 86, "structure_from_the_learned_potential": {"lattice_angstrom": [[-2.007, 10.427, 0.0], [-10.033, -3.476, 0.0], [0.067, -0.0, 40.417]], "species": ["W", "W", "W", "W", "W", "W", "W", "P", "P", "P", "P", "P", "P", "P", "P", "P", "P", "P", "P", "P", "W", "P", "W", "W", "W", "W", "W", "W", "P", "P", "P", "P", "P", "P", "P", "Ge", "Ge", "Ge", "Ge", "Ge", "Ge", "Ge", "Ge", "Ge", "Ge", "Ge", "Ge", "Ge", "Ge", "Ge", "Ge", "Ge", "Ge", "Ge", "Ge", "Ge", "Ge", "Ge", "Ge", "Ge", "Ge", "Ge", "Ge", "Ge", "Ge", "Ge", "Ge", "Ge", "Ge", "Ge", "Ge", "Ge", "Ge", "Ge", "Ge", "Ge", "Ge", "Ge", "Ge", "Ge", "Ge", "Ge", "Ge", "Ge", "Ge", "Ge", "Ge", "Ge", "Ge", "Ge", "Ge", "Ge", "Ge", "Ge", "Ge", "Ge", "Ge", "Ge", "Ge", "Ge", "Ge", "Ge", "Ge", "Ge", "Ge", "Ge", "Ge", "Ge", "Ge", "Ge", "Ge", "Ge", "Ge", "Ge", "Ge", "Ge", "Ge", "Ge", "Ge", "Ge", "Ge", "Ge", "Ge", "Ge", "Ge", "Ge", "Ge", "Ge", "Ge", "Ge", "Ge", "Ge", "Ge", "Ge", "Ge", "Ge", "Ge", "Ge", "Ge", "Ge", "Ge", "Ge", "Ge", "Ge", "Ge", "Ge", "Ge", "P", "P", "P", "P", "P", "P", "P", "W", "W", "W", "W", "W", "W", "P", "W", "P", "P", "P", "P", "P", "P", "P", "P", "P", "P", "P", "P", "P", "W", "W", "W", "W", "W", "W", "W", "P", "P", "P", "P", "P", "P", "P", "P", "P", "P", "P", "P", "P", "P", "W", "W", "W", "W", "W", "W", "W", "P", "P", "P", "P", "P", "P", "P", "P", "P", "P", "P", "P", "P", "P", "W", "W", "W", "W", "W", "W", "W", "P", "P", "P", "P", "P", "P", "P", "P", "P", "P", "P", "P", "P", "P"], "cartesian_positions_angstrom": [[-6.354, 0.767, -15.675], [-2.348, 3.775, -15.662], [-0.312, 1.268, -15.653], [-8.375, 3.277, -15.649], [-4.349, 6.241, -15.643], [-6.359, 8.739, -15.632], [-10.359, 5.75, -15.612], [-2.838, 1.376, -15.461], [-4.889, 3.879, -15.466], [-8.882, 0.882, -15.416], [-6.877, 6.348, -15.381], [-2.861, 9.315, -15.385], [-6.85, -1.618, -15.371], [-10.918, 3.36, -15.379], [-6.854, 2.331, -13.858], [-0.829, 2.828, -13.841], [-4.925, 7.831, -13.83], [-10.831, 7.371, -13.763], [-8.868, 4.851, -13.757], [-4.901, -0.089, -13.764], [-4.323, 2.297, -13.75], [-2.909, 5.298, -13.741], [-10.377, 1.74, -13.628], [-6.324, 4.709, -13.618], [-2.377, -0.16, -13.596], [-8.298, -0.655, -13.584], [-2.424, 7.729, -13.575], [-8.294, 7.246, -13.524], [-10.346, 3.832, -12.462], [-2.266, 9.875, -12.445], [-2.302, 2.023, -12.422], [-8.221, 1.509, -12.385], [-6.11, 6.775, -12.334], [-4.235, 4.289, -12.304], [-6.142, -1.043, -12.254], [-7.054, 3.554, -11.229], [-3.244, -0.744, -11.195], [-1.273, 3.815, -11.136], [-4.035, 7.489, -11.122], [-9.106, -0.807, -11.041], [-8.96, 6.683, -10.966], [-9.308, -3.179, -10.554], [-9.284, 4.295, -10.532], [-3.926, -0.022, -8.846], [-6.099, 3.432, -8.811], [-8.096, -0.098, -8.793], [-1.977, 3.556, -8.722], [-4.044, 6.895, -8.692], [-8.04, 6.991, -8.65], [-10.003, 3.51, -8.389], [-2.01, 10.393, -8.329], [-6.032, 1.089, -7.975], [-4.056, 4.578, -7.886], [-6.0, 8.14, -7.837], [-2.034, 1.225, -7.826], [-9.996, 1.128, -7.781], [-2.073, 8.037, -7.745], [-7.958, 4.683, -7.715], [-7.998, -2.304, -7.695], [-8.027, -2.317, -5.325], [-10.033, 1.158, -5.325], [-6.02, 8.11, -5.325], [-6.02, 1.158, -5.325], [-8.027, 4.634, -5.325], [-2.007, 8.11, -5.325], [-2.007, 1.158, -5.325], [-4.013, 4.634, -5.325], [-6.02, -1.158, -4.506], [-8.027, 2.317, -4.506], [-4.013, 9.268, -4.506], [-4.013, 2.317, -4.506], [-6.02, 5.793, -4.506], [-10.033, 5.793, -4.506], [-10.033, -1.158, -4.506], [-2.007, 5.793, -4.506], [-6.02, -1.158, -2.048], [-8.027, 2.317, -2.048], [-4.013, 9.268, -2.048], [-4.013, 2.317, -2.048], [-6.02, 5.793, -2.048], [-10.033, 5.793, -2.048], [-10.033, -1.158, -2.048], [-2.007, 5.793, -2.048], [-4.013, 0.0, -1.229], [-6.02, 3.476, -1.229], [-2.007, 10.427, -1.229], [-2.007, 3.476, -1.229], [-4.013, 6.951, -1.229], [-8.027, 6.951, -1.229], [-8.027, 0.0, -1.229], [-10.033, 3.476, -1.229], [-4.013, 0.0, 1.229], [-6.02, 3.476, 1.229], [-2.007, 10.427, 1.229], [-2.007, 3.476, 1.229], [-4.013, 6.951, 1.229], [-8.027, 6.951, 1.229], [-8.027, 0.0, 1.229], [-10.033, 3.476, 1.229], [-2.007, 1.158, 2.048], [-4.013, 4.634, 2.048], [-8.027, -2.317, 2.048], [-10.033, 1.158, 2.048], [-2.007, 8.11, 2.048], [-6.02, 8.11, 2.048], [-6.02, 1.158, 2.048], [-8.027, 4.634, 2.048], [-2.007, 1.158, 4.506], [-4.013, 4.634, 4.506], [-8.027, -2.317, 4.506], [-10.033, 1.158, 4.506], [-2.007, 8.11, 4.506], [-6.02, 8.11, 4.506], [-6.02, 1.158, 4.506], [-8.027, 4.634, 4.506], [-10.033, -1.158, 5.325], [-2.007, 5.793, 5.325], [-6.02, -1.158, 5.325], [-8.027, 2.317, 5.325], [-10.033, 5.793, 5.325], [-4.013, 9.268, 5.325], [-4.013, 2.317, 5.325], [-6.02, 5.793, 5.325], [-3.957, 2.37, 7.663], [-6.046, 5.808, 7.724], [-8.1, 2.242, 7.771], [-6.064, -1.156, 7.808], [-4.015, 9.179, 7.801], [-1.986, 5.852, 7.874], [-10.082, -1.22, 7.877], [-10.022, 5.812, 7.953], [-6.049, 3.432, 8.33], [-4.002, 0.043, 8.41], [-2.027, 3.537, 8.678], [-8.066, -0.046, 8.693], [-7.976, 7.005, 8.733], [-4.079, 6.862, 8.766], [-2.088, 10.355, 8.819], [-9.967, 3.47, 8.82], [-3.211, 0.83, 10.539], [-5.27, 3.791, 10.55], [-2.916, 3.216, 10.98], [-5.014, 6.168, 11.042], [-8.089, 0.584, 11.121], [-7.222, 7.293, 11.142], [-9.473, 2.728, 11.224], [-0.989, 0.06, 11.24], [-1.981, 5.884, 12.281], [-8.19, -2.675, 12.31], [-10.065, -0.21, 12.362], [-4.14, 8.462, 12.391], [-8.248, 5.486, 12.43], [-6.221, 2.926, 12.453], [-4.262, 0.351, 12.47], [-2.209, 3.762, 13.537], [-6.376, 0.778, 13.582], [-4.209, 6.295, 13.585], [-8.337, 3.312, 13.602], [-6.298, 8.686, 13.633], [-0.24, 1.217, 13.636], [-6.861, -1.658, 13.743], [-10.273, 5.771, 13.764], [-4.75, 3.898, 13.766], [-2.788, 1.364, 13.772], [-10.85, 3.392, 13.815], [-6.781, 6.299, 13.847], [-8.876, 0.874, 13.844], [-2.773, 9.271, 13.872], [-4.83, -0.115, 15.382], [-2.766, 5.331, 15.377], [-6.806, 2.366, 15.386], [-0.789, 2.866, 15.394], [-4.799, 7.829, 15.419], [-8.78, 4.846, 15.466], [-8.826, -3.076, 15.48], [-4.271, 2.274, 15.62], [-10.3, 1.78, 15.657], [-8.293, -0.712, 15.654], [-2.285, -0.203, 15.662], [-6.258, 4.745, 15.663], [-8.297, 7.25, 15.671], [-2.272, 7.717, 15.693], [-10.118, 3.917, 16.882], [-2.121, 9.88, 16.892], [-6.114, 6.903, 16.865], [-2.107, 1.947, 16.845], [-6.115, -1.034, 16.852], [-4.08, 4.412, 16.841], [-8.107, 1.441, 16.853], [-9.12, 6.663, 17.98], [-9.122, -1.285, 17.976], [-3.104, -0.789, 17.968], [-1.091, 4.67, 17.973], [-5.109, 1.69, 17.951], [-3.101, 7.15, 17.985], [-7.111, 4.175, 17.976], [-9.296, 4.507, 19.178], [-11.307, 6.988, 19.182], [-5.286, 7.485, 19.17], [-1.274, 2.52, 19.162], [-5.284, -0.457, 19.16], [-3.275, 4.998, 19.162], [-7.289, 2.025, 19.161], [-1.794, 8.076, 19.448], [-1.798, 0.131, 19.437], [-7.815, 7.583, 19.444], [-3.805, 2.612, 19.421], [-7.814, -0.365, 19.437], [-5.807, 5.1, 19.435], [-9.818, 2.118, 19.437], [-9.821, 6.091, 21.004], [-9.817, -1.848, 20.99], [-5.803, 9.073, 20.99], [-1.791, 4.11, 20.981], [-5.804, 1.128, 20.977], [-3.797, 6.589, 20.987], [-7.814, 3.611, 20.989], [-7.285, -1.949, 21.266], [-9.295, 0.538, 21.259], [-3.275, 1.034, 21.25], [-1.267, 6.497, 21.267], [-5.284, 3.516, 21.247], [-3.274, 8.979, 21.267], [-7.29, 6.001, 21.267], [-11.123, 5.169, 22.475], [-1.086, 0.703, 22.452], [-7.105, 8.151, 22.46], [-3.095, 3.192, 22.446], [-7.107, 0.205, 22.446], [-5.102, 5.671, 22.452], [-9.116, 2.692, 22.46], [-8.099, -2.539, 23.584], [-10.134, -0.048, 23.561], [-4.11, 0.442, 23.547], [-2.108, 5.917, 23.572], [-6.14, 2.928, 23.538], [-4.104, 8.392, 23.573], [-8.129, 5.426, 23.585]]}, "structure_relaxed_in_r2scan": {"lattice_angstrom": [[-2.007, 10.427, 0.0], [-10.033, -3.476, 0.0], [0.062, -0.009, 40.361]], "species": ["W", "W", "W", "W", "W", "W", "W", "P", "P", "P", "P", "P", "P", "P", "P", "P", "P", "P", "P", "P", "W", "P", "W", "W", "W", "W", "W", "W", "P", "P", "P", "P", "P", "P", "P", "Ge", "Ge", "Ge", "Ge", "Ge", "Ge", "Ge", "Ge", "Ge", "Ge", "Ge", "Ge", "Ge", "Ge", "Ge", "Ge", "Ge", "Ge", "Ge", "Ge", "Ge", "Ge", "Ge", "Ge", "Ge", "Ge", "Ge", "Ge", "Ge", "Ge", "Ge", "Ge", "Ge", "Ge", "Ge", "Ge", "Ge", "Ge", "Ge", "Ge", "Ge", "Ge", "Ge", "Ge", "Ge", "Ge", "Ge", "Ge", "Ge", "Ge", "Ge", "Ge", "Ge", "Ge", "Ge", "Ge", "Ge", "Ge", "Ge", "Ge", "Ge", "Ge", "Ge", "Ge", "Ge", "Ge", "Ge", "Ge", "Ge", "Ge", "Ge", "Ge", "Ge", "Ge", "Ge", "Ge", "Ge", "Ge", "Ge", "Ge", "Ge", "Ge", "Ge", "Ge", "Ge", "Ge", "Ge", "Ge", "Ge", "Ge", "Ge", "Ge", "Ge", "Ge", "Ge", "Ge", "Ge", "Ge", "Ge", "Ge", "Ge", "Ge", "Ge", "Ge", "Ge", "Ge", "Ge", "Ge", "Ge", "Ge", "Ge", "Ge", "P", "P", "P", "P", "P", "P", "P", "W", "W", "W", "W", "W", "W", "P", "W", "P", "P", "P", "P", "P", "P", "P", "P", "P", "P", "P", "P", "P", "W", "W", "W", "W", "W", "W", "W", "P", "P", "P", "P", "P", "P", "P", "P", "P", "P", "P", "P", "P", "P", "W", "W", "W", "W", "W", "W", "W", "P", "P", "P", "P", "P", "P", "P", "P", "P", "P", "P", "P", "P", "P", "W", "W", "W", "W", "W", "W", "W", "P", "P", "P", "P", "P", "P", "P", "P", "P", "P", "P", "P", "P", "P"], "cartesian_positions_angstrom": [[-6.361, 0.8, -15.657], [-2.341, 3.79, -15.633], [-0.314, 1.29, -15.648], [-8.368, 3.301, -15.634], [-4.358, 6.263, -15.622], [-6.352, 8.764, -15.622], [-10.359, 5.771, -15.601], [-2.855, 1.41, -15.421], [-4.878, 3.885, -15.419], [-8.895, 0.919, -15.381], [-6.882, 6.365, -15.334], [-2.866, 9.326, -15.342], [-6.862, -1.592, -15.337], [-10.91, 3.373, -15.347], [-6.875, 2.368, -13.866], [-0.822, 2.847, -13.84], [-4.938, 7.854, -13.823], [-10.85, 7.396, -13.784], [-8.868, 4.887, -13.757], [-4.913, -0.075, -13.782], [-4.312, 2.324, -13.68], [-2.926, 5.309, -13.745], [-10.383, 1.771, -13.588], [-6.314, 4.722, -13.566], [-2.384, -0.148, -13.558], [-8.327, -0.639, -13.555], [-2.422, 7.74, -13.539], [-8.294, 7.283, -13.493], [-10.314, 3.888, -12.462], [-2.237, 9.92, -12.446], [-2.255, 2.076, -12.411], [-8.187, 1.563, -12.376], [-6.091, 6.844, -12.305], [-4.221, 4.336, -12.268], [-6.153, -0.964, -12.253], [-7.09, 3.596, -11.161], [-3.194, -0.761, -11.148], [-1.289, 3.861, -11.09], [-3.976, 7.453, -11.083], [-9.131, -0.782, -11.019], [-8.98, 6.694, -10.938], [-9.326, -3.151, -10.537], [-9.314, 4.314, -10.501], [-3.925, -0.031, -8.804], [-6.104, 3.426, -8.776], [-8.094, -0.11, -8.79], [-1.973, 3.557, -8.693], [-4.04, 6.893, -8.655], [-8.052, 6.987, -8.626], [-10.003, 3.498, -8.372], [-2.015, 10.387, -8.322], [-6.038, 1.082, -7.971], [-4.053, 4.574, -7.876], [-6.007, 8.128, -7.826], [-2.026, 1.222, -7.818], [-9.983, 1.116, -7.773], [-2.063, 8.038, -7.739], [-7.956, 4.682, -7.711], [-8.002, -2.31, -7.691], [-8.027, -2.317, -5.325], [-10.033, 1.158, -5.325], [-6.02, 8.11, -5.325], [-6.02, 1.158, -5.325], [-8.027, 4.634, -5.325], [-2.007, 8.11, -5.325], [-2.007, 1.158, -5.325], [-4.013, 4.634, -5.325], [-6.02, -1.158, -4.506], [-8.027, 2.317, -4.506], [-4.013, 9.268, -4.506], [-4.013, 2.317, -4.506], [-6.02, 5.793, -4.506], [-10.033, 5.793, -4.506], [-10.033, -1.158, -4.506], [-2.007, 5.793, -4.506], [-6.02, -1.158, -2.048], [-8.027, 2.317, -2.048], [-4.013, 9.268, -2.048], [-4.013, 2.317, -2.048], [-6.02, 5.793, -2.048], [-10.033, 5.793, -2.048], [-10.033, -1.158, -2.048], [-2.007, 5.793, -2.048], [-4.013, 0.0, -1.229], [-6.02, 3.476, -1.229], [-2.007, 10.427, -1.229], [-2.007, 3.476, -1.229], [-4.013, 6.951, -1.229], [-8.027, 6.951, -1.229], [-8.027, 0.0, -1.229], [-10.033, 3.476, -1.229], [-4.013, 0.0, 1.229], [-6.02, 3.476, 1.229], [-2.007, 10.427, 1.229], [-2.007, 3.476, 1.229], [-4.013, 6.951, 1.229], [-8.027, 6.951, 1.229], [-8.027, 0.0, 1.229], [-10.033, 3.476, 1.229], [-2.007, 1.158, 2.048], [-4.013, 4.634, 2.048], [-8.027, -2.317, 2.048], [-10.033, 1.158, 2.048], [-2.007, 8.11, 2.048], [-6.02, 8.11, 2.048], [-6.02, 1.158, 2.048], [-8.027, 4.634, 2.048], [-2.007, 1.158, 4.506], [-4.013, 4.634, 4.506], [-8.027, -2.317, 4.506], [-10.033, 1.158, 4.506], [-2.007, 8.11, 4.506], [-6.02, 8.11, 4.506], [-6.02, 1.158, 4.506], [-8.027, 4.634, 4.506], [-10.033, -1.158, 5.325], [-2.007, 5.793, 5.325], [-6.02, -1.158, 5.325], [-8.027, 2.317, 5.325], [-10.033, 5.793, 5.325], [-4.013, 9.268, 5.325], [-4.013, 2.317, 5.325], [-6.02, 5.793, 5.325], [-3.964, 2.352, 7.661], [-6.049, 5.78, 7.721], [-8.102, 2.212, 7.76], [-6.057, -1.186, 7.795], [-4.027, 9.156, 7.795], [-1.997, 5.825, 7.87], [-10.096, -1.232, 7.869], [-10.027, 5.782, 7.954], [-6.061, 3.401, 8.322], [-4.01, 0.022, 8.39], [-2.033, 3.521, 8.673], [-8.058, -0.082, 8.658], [-7.979, 6.972, 8.703], [-4.084, 6.84, 8.76], [-2.094, 10.337, 8.782], [-9.962, 3.428, 8.805], [-3.218, 0.833, 10.506], [-5.272, 3.813, 10.529], [-2.927, 3.214, 10.968], [-5.038, 6.184, 11.026], [-8.003, 0.505, 11.08], [-7.244, 7.327, 11.094], [-9.268, 2.704, 11.17], [-1.008, 0.087, 11.173], [-2.052, 5.977, 12.276], [-8.176, -2.619, 12.282], [-10.055, -0.131, 12.327], [-4.113, 8.514, 12.395], [-8.209, 5.549, 12.423], [-6.195, 2.974, 12.448], [-4.232, 0.406, 12.465], [-2.219, 3.8, 13.509], [-6.378, 0.788, 13.543], [-4.25, 6.311, 13.569], [-8.349, 3.324, 13.564], [-6.308, 8.72, 13.601], [-0.236, 1.236, 13.586], [-6.879, -1.645, 13.756], [-10.269, 5.797, 13.694], [-4.773, 3.917, 13.791], [-2.791, 1.4, 13.773], [-10.87, 3.402, 13.81], [-6.775, 6.319, 13.851], [-8.896, 0.896, 13.835], [-2.8, 9.31, 13.888], [-4.834, -0.105, 15.357], [-2.788, 5.352, 15.353], [-6.819, 2.369, 15.349], [-0.805, 2.882, 15.351], [-4.821, 7.863, 15.397], [-8.81, 4.875, 15.433], [-8.831, -3.073, 15.435], [-4.28, 2.29, 15.612], [-10.304, 1.804, 15.639], [-8.312, -0.696, 15.634], [-2.29, -0.182, 15.65], [-6.273, 4.76, 15.66], [-8.3, 7.259, 15.645], [-2.286, 7.743, 15.676], [-10.127, 3.955, 16.862], [-2.117, 9.914, 16.87], [-6.112, 6.933, 16.851], [-2.102, 1.983, 16.828], [-6.116, -1.008, 16.835], [-4.079, 4.44, 16.831], [-8.115, 1.472, 16.831], [-9.114, 6.692, 17.951], [-9.117, -1.256, 17.948], [-3.102, -0.754, 17.944], [-1.087, 4.702, 17.947], [-5.109, 1.72, 17.926], [-3.098, 7.182, 17.96], [-7.108, 4.204, 17.95], [-9.3, 4.523, 19.156], [-11.31, 7.006, 19.158], [-5.289, 7.503, 19.151], [-1.275, 2.539, 19.14], [-5.291, -0.442, 19.141], [-3.278, 5.016, 19.143], [-7.295, 2.039, 19.141], [-1.8, 8.095, 19.426], [-1.804, 0.151, 19.417], [-7.818, 7.599, 19.42], [-3.81, 2.628, 19.4], [-7.822, -0.348, 19.415], [-5.813, 5.118, 19.415], [-9.828, 2.138, 19.415], [-9.829, 6.104, 20.975], [-9.825, -1.833, 20.96], [-5.816, 9.089, 20.96], [-1.798, 4.122, 20.956], [-5.814, 1.143, 20.949], [-3.809, 6.602, 20.96], [-7.823, 3.626, 20.959], [-7.29, -1.935, 21.233], [-9.302, 0.551, 21.225], [-3.281, 1.047, 21.219], [-1.277, 6.509, 21.233], [-5.29, 3.53, 21.217], [-3.282, 8.99, 21.234], [-7.294, 6.014, 21.236], [-11.128, 5.194, 22.448], [-1.088, 0.728, 22.424], [-7.107, 8.177, 22.43], [-3.094, 3.216, 22.424], [-7.11, 0.231, 22.418], [-5.103, 5.693, 22.428], [-9.12, 2.72, 22.432], [-8.091, -2.513, 23.544], [-10.123, -0.02, 23.525], [-4.109, 0.477, 23.514], [-2.101, 5.941, 23.538], [-6.129, 2.961, 23.507], [-4.103, 8.42, 23.541], [-8.118, 5.457, 23.549]]}}, {"contact_face": "(010)", "contact_strains_percent": [5.3, -4.7], "area_angstrom2": 111.6, "formula": "Ge128P84W42", "electron_barrier_eV": 0.62, "hole_barrier_eV": 0.04, "interface_energy_J_per_m2": 1.68, "k_mesh": [4, 2, 1], "largest_force_eV_per_angstrom": 0.049, "relaxation_settled": true, "thickest_mixed_layer_angstrom": 0.0, "contact_atoms": 126, "contact_atoms_over_3.6_angstrom_from_the_semiconductors": 102, "structure_from_the_learned_potential": {"lattice_angstrom": [[8.027, 0.0, 0.0], [0.0, 13.902, 0.0], [-2.909, 3.361, 43.48]], "species": ["W", "W", "W", "W", "W", "W", "W", "P", "P", "P", "P", "P", "P", "P", "P", "P", "P", "W", "W", "P", "P", "P", "W", "W", "P", "W", "W", "W", "P", "P", "P", "P", "P", "P", "P", "Ge", "Ge", "Ge", "Ge", "Ge", "Ge", "Ge", "Ge", "Ge", "Ge", "Ge", "Ge", "Ge", "Ge", "Ge", "Ge", "Ge", "Ge", "Ge", "Ge", "Ge", "Ge", "Ge", "Ge", "Ge", "Ge", "Ge", "Ge", "Ge", "Ge", "Ge", "Ge", "Ge", "Ge", "Ge", "Ge", "Ge", "Ge", "Ge", "Ge", "Ge", "Ge", "Ge", "Ge", "Ge", "Ge", "Ge", "Ge", "Ge", "Ge", "Ge", "Ge", "Ge", "Ge", "Ge", "Ge", "Ge", "Ge", "Ge", "Ge", "Ge", "Ge", "Ge", "Ge", "Ge", "Ge", "Ge", "Ge", "Ge", "Ge", "Ge", "Ge", "Ge", "Ge", "Ge", "Ge", "Ge", "Ge", "Ge", "Ge", "Ge", "Ge", "Ge", "Ge", "Ge", "Ge", "Ge", "Ge", "Ge", "Ge", "Ge", "Ge", "Ge", "Ge", "Ge", "Ge", "Ge", "Ge", "Ge", "Ge", "Ge", "Ge", "Ge", "Ge", "Ge", "Ge", "Ge", "Ge", "Ge", "Ge", "Ge", "Ge", "Ge", "Ge", "Ge", "Ge", "Ge", "Ge", "Ge", "Ge", "Ge", "Ge", "Ge", "Ge", "Ge", "Ge", "Ge", "Ge", "P", "P", "P", "P", "P", "P", "P", "W", "W", "W", "P", "W", "P", "W", "W", "P", "P", "P", "P", "W", "P", "P", "P", "P", "P", "P", "P", "P", "W", "W", "W", "W", "W", "W", "W", "P", "P", "P", "P", "P", "P", "P", "P", "P", "P", "P", "P", "P", "P", "W", "W", "W", "W", "W", "W", "W", "P", "P", "P", "P", "P", "P", "P", "P", "P", "P", "P", "P", "P", "P", "W", "W", "W", "W", "W", "W", "W", "P", "P", "P", "P", "P", "P", "P", "P", "P", "P", "P", "P", "P", "P"], "cartesian_positions_angstrom": [[4.054, 2.488, -17.198], [7.466, 12.418, -17.203], [2.879, 8.445, -17.208], [5.186, 10.448, -17.205], [1.74, 0.521, -17.169], [6.347, 4.477, -17.171], [0.594, 6.469, -17.149], [6.176, 6.966, -17.045], [0.438, 8.973, -17.015], [3.83, 4.946, -16.992], [7.357, 1.054, -16.972], [2.766, 10.979, -16.966], [4.981, 12.91, -16.963], [1.596, 3.023, -16.9], [4.468, 8.93, -15.34], [0.98, 12.902, -15.312], [3.334, 1.006, -15.298], [4.58, 6.467, -15.318], [5.752, 0.527, -15.277], [5.618, 3.012, -15.262], [6.752, 10.939, -15.264], [2.169, 7.014, -15.261], [6.868, 8.459, -15.27], [1.164, 10.452, -15.258], [7.871, 4.984, -15.201], [2.313, 4.54, -15.108], [0.054, 2.498, -15.05], [3.404, 12.417, -15.051], [7.805, 0.329, -14.031], [3.289, 10.2, -14.014], [6.587, 6.38, -14.009], [5.581, 12.406, -13.98], [4.455, 4.43, -13.963], [2.337, 2.392, -13.944], [0.838, 8.476, -13.939], [2.268, 12.73, -12.336], [2.043, 5.598, -12.265], [7.886, 2.57, -12.259], [3.733, 2.292, -11.863], [3.898, 9.394, -11.82], [0.19, 9.134, -11.751], [6.175, 5.938, -11.736], [6.069, 12.648, -11.718], [0.147, 0.093, -11.612], [3.95, 6.953, -11.288], [5.863, 3.522, -11.195], [6.084, 10.296, -11.07], [4.012, 13.871, -11.035], [1.818, 3.511, -10.971], [1.989, 10.623, -10.966], [0.262, 6.833, -10.921], [0.028, 0.011, -8.846], [4.002, 6.952, -8.741], [5.992, 3.464, -8.684], [6.053, 10.386, -8.601], [4.023, 0.022, -8.579], [1.964, 3.464, -8.543], [1.997, 10.487, -8.531], [0.064, 6.918, -8.508], [6.08, 1.148, -7.822], [3.999, 4.645, -7.811], [6.022, 8.066, -7.8], [1.967, 1.125, -7.789], [8.012, 11.662, -7.789], [4.048, 11.594, -7.782], [2.052, 8.132, -7.776], [7.985, 4.602, -7.754], [6.02, 8.11, -5.325], [2.007, 8.11, -5.325], [8.027, 11.585, -5.325], [6.02, 1.158, -5.325], [4.013, 11.585, -5.325], [2.007, 1.158, -5.325], [8.027, 4.634, -5.325], [4.013, 4.634, -5.325], [0.0, 9.268, -4.506], [4.013, 9.268, -4.506], [2.007, 12.744, -4.506], [0.0, 2.317, -4.506], [6.02, 12.744, -4.506], [4.013, 2.317, -4.506], [2.007, 5.793, -4.506], [6.02, 5.793, -4.506], [8.027, 9.268, -2.048], [4.013, 9.268, -2.048], [2.007, 12.744, -2.048], [8.027, 2.317, -2.048], [6.02, 12.744, -2.048], [4.013, 2.317, -2.048], [2.007, 5.793, -2.048], [6.02, 5.793, -2.048], [2.007, 10.427, -1.229], [6.02, 10.427, -1.229], [4.013, 13.902, -1.229], [2.007, 3.476, -1.229], [0.0, 13.902, -1.229], [6.02, 3.476, -1.229], [4.013, 6.951, -1.229], [0.0, 6.951, -1.229], [2.007, 10.427, 1.229], [6.02, 10.427, 1.229], [4.013, 13.902, 1.229], [2.007, 3.476, 1.229], [8.027, 13.902, 1.229], [6.02, 3.476, 1.229], [4.013, 6.951, 1.229], [8.027, 6.951, 1.229], [4.013, 11.585, 2.048], [0.0, 11.585, 2.048], [6.02, 1.158, 2.048], [4.013, 4.634, 2.048], [2.007, 1.158, 2.048], [0.0, 4.634, 2.048], [6.02, 8.11, 2.048], [2.007, 8.11, 2.048], [4.013, 11.585, 4.506], [8.027, 11.585, 4.506], [6.02, 1.158, 4.506], [4.013, 4.634, 4.506], [2.007, 1.158, 4.506], [8.027, 4.634, 4.506], [6.02, 8.11, 4.506], [2.007, 8.11, 4.506], [6.02, 12.744, 5.325], [2.007, 12.744, 5.325], [0.0, 2.317, 5.325], [6.02, 5.793, 5.325], [4.013, 2.317, 5.325], [2.007, 5.793, 5.325], [0.0, 9.268, 5.325], [4.013, 9.268, 5.325], [2.002, 5.762, 7.775], [4.055, 2.281, 7.771], [3.974, 9.32, 7.78], [6.072, 5.832, 7.79], [-0.006, 2.315, 7.794], [2.024, 12.743, 7.793], [7.955, 9.257, 7.801], [6.009, 12.734, 7.81], [4.005, 6.977, 8.458], [2.052, 3.414, 8.57], [0.015, 13.889, 8.603], [1.918, 10.413, 8.603], [6.014, 3.522, 8.621], [4.022, 13.898, 8.693], [0.062, 6.96, 8.722], [5.968, 10.442, 8.731], [3.93, 7.056, 10.852], [2.084, 3.268, 11.023], [0.125, 13.89, 11.055], [1.71, 10.388, 11.056], [5.992, 3.627, 11.099], [4.03, 0.029, 11.232], [0.236, 6.978, 11.252], [5.876, 10.444, 11.262], [6.029, 7.986, 11.7], [6.187, 1.27, 11.727], [3.862, 4.811, 11.78], [0.155, 4.547, 11.783], [3.675, 11.559, 11.86], [7.848, 11.684, 12.211], [2.234, 8.227, 12.258], [2.021, 1.027, 12.28], [7.759, 9.61, 13.915], [2.316, 11.768, 13.93], [0.758, 3.881, 13.968], [5.552, 7.816, 13.972], [3.229, 5.64, 13.986], [6.55, 1.789, 14.004], [4.437, 13.761, 14.015], [3.365, 7.854, 15.031], [0.024, 11.79, 15.027], [2.27, 13.886, 15.098], [7.824, 0.386, 15.201], [1.114, 5.884, 15.24], [2.121, 2.447, 15.253], [5.723, 9.842, 15.255], [6.806, 3.884, 15.281], [6.708, 6.363, 15.268], [5.61, 12.318, 15.26], [3.304, 10.345, 15.278], [0.932, 8.354, 15.287], [4.537, 1.899, 15.313], [4.406, 4.366, 15.319], [1.552, 12.343, 16.879], [2.72, 6.413, 16.94], [4.939, 8.335, 16.942], [7.323, 10.37, 16.952], [0.395, 4.402, 17.004], [3.79, 0.368, 16.984], [6.132, 2.385, 17.044], [0.551, 1.891, 17.144], [1.707, 9.847, 17.153], [6.308, 13.795, 17.169], [5.14, 5.87, 17.198], [2.832, 3.871, 17.201], [7.429, 7.84, 17.193], [4.02, 11.811, 17.188], [5.016, 3.676, 18.392], [7.325, 5.669, 18.382], [1.604, 7.653, 18.342], [6.209, 11.617, 18.346], [3.877, 9.614, 18.349], [0.463, 13.588, 18.307], [2.718, 1.667, 18.356], [7.915, 2.657, 19.515], [2.178, 4.642, 19.523], [4.475, 6.625, 19.531], [1.034, 10.603, 19.498], [6.765, 8.615, 19.508], [3.335, 12.578, 19.504], [5.621, 0.672, 19.508], [5.715, 2.878, 20.678], [8.006, 4.866, 20.677], [2.275, 6.856, 20.663], [6.866, 10.822, 20.657], [4.566, 8.838, 20.663], [1.133, 12.805, 20.641], [3.422, 0.889, 20.661], [5.558, 5.378, 20.971], [7.845, 7.366, 20.96], [2.113, 9.351, 20.943], [6.706, 13.324, 20.947], [4.413, 11.334, 20.947], [0.967, 1.4, 20.95], [3.26, 3.388, 20.962], [7.274, 3.391, 22.527], [1.546, 5.375, 22.513], [3.837, 7.362, 22.517], [0.399, 11.33, 22.498], [6.131, 9.342, 22.516], [2.688, 13.312, 22.496], [4.978, 1.403, 22.515], [1.701, 2.871, 22.81], [4.001, 4.861, 22.815], [6.296, 6.846, 22.826], [2.853, 10.815, 22.794], [0.559, 8.83, 22.805], [5.145, 12.804, 22.796], [7.436, 0.891, 22.808], [6.197, 4.643, 23.968], [0.472, 6.614, 23.957], [2.758, 8.609, 23.96], [7.345, 12.577, 23.942], [5.054, 10.594, 23.952], [1.611, 0.656, 23.936], [3.901, 2.652, 23.962], [1.007, 3.652, 25.115], [3.332, 5.664, 25.118], [5.618, 7.629, 25.158], [2.154, 11.615, 25.079], [7.877, 9.606, 25.112], [4.458, 13.606, 25.088], [6.759, 1.688, 25.121]]}, "structure_relaxed_in_r2scan": {"lattice_angstrom": [[8.027, 0.0, 0.0], [0.0, 13.902, 0.0], [-2.9, 3.359, 43.419]], "species": ["W", "W", "W", "W", "W", "W", "W", "P", "P", "P", "P", "P", "P", "P", "P", "P", "P", "W", "W", "P", "P", "P", "W", "W", "P", "W", "W", "W", "P", "P", "P", "P", "P", "P", "P", "Ge", "Ge", "Ge", "Ge", "Ge", "Ge", "Ge", "Ge", "Ge", "Ge", "Ge", "Ge", "Ge", "Ge", "Ge", "Ge", "Ge", "Ge", "Ge", "Ge", "Ge", "Ge", "Ge", "Ge", "Ge", "Ge", "Ge", "Ge", "Ge", "Ge", "Ge", "Ge", "Ge", "Ge", "Ge", "Ge", "Ge", "Ge", "Ge", "Ge", "Ge", "Ge", "Ge", "Ge", "Ge", "Ge", "Ge", "Ge", "Ge", "Ge", "Ge", "Ge", "Ge", "Ge", "Ge", "Ge", "Ge", "Ge", "Ge", "Ge", "Ge", "Ge", "Ge", "Ge", "Ge", "Ge", "Ge", "Ge", "Ge", "Ge", "Ge", "Ge", "Ge", "Ge", "Ge", "Ge", "Ge", "Ge", "Ge", "Ge", "Ge", "Ge", "Ge", "Ge", "Ge", "Ge", "Ge", "Ge", "Ge", "Ge", "Ge", "Ge", "Ge", "Ge", "Ge", "Ge", "Ge", "Ge", "Ge", "Ge", "Ge", "Ge", "Ge", "Ge", "Ge", "Ge", "Ge", "Ge", "Ge", "Ge", "Ge", "Ge", "Ge", "Ge", "Ge", "Ge", "Ge", "Ge", "Ge", "Ge", "Ge", "Ge", "Ge", "Ge", "Ge", "Ge", "Ge", "Ge", "P", "P", "P", "P", "P", "P", "P", "W", "W", "W", "P", "W", "P", "W", "W", "P", "P", "P", "P", "W", "P", "P", "P", "P", "P", "P", "P", "P", "W", "W", "W", "W", "W", "W", "W", "P", "P", "P", "P", "P", "P", "P", "P", "P", "P", "P", "P", "P", "P", "W", "W", "W", "W", "W", "W", "W", "P", "P", "P", "P", "P", "P", "P", "P", "P", "P", "P", "P", "P", "P", "W", "W", "W", "W", "W", "W", "W", "P", "P", "P", "P", "P", "P", "P", "P", "P", "P", "P", "P", "P", "P"], "cartesian_positions_angstrom": [[4.04, 2.504, -17.173], [7.449, 12.438, -17.171], [2.874, 8.471, -17.196], [5.174, 10.465, -17.184], [1.726, 0.528, -17.157], [6.342, 4.48, -17.153], [0.591, 6.484, -17.136], [6.173, 6.977, -16.993], [0.426, 8.987, -16.973], [3.846, 4.988, -16.949], [7.336, 1.055, -16.944], [2.738, 10.977, -16.932], [4.98, 12.94, -16.925], [1.586, 3.044, -16.867], [4.455, 8.954, -15.38], [0.977, 12.907, -15.351], [3.306, 1.028, -15.336], [4.598, 6.49, -15.271], [5.736, 0.548, -15.244], [5.617, 3.055, -15.27], [6.708, 10.958, -15.295], [2.155, 7.038, -15.3], [6.863, 8.468, -15.223], [1.146, 10.437, -15.223], [7.88, 4.991, -15.241], [2.32, 4.551, -15.084], [0.043, 2.473, -15.025], [3.383, 12.417, -15.02], [7.808, 0.298, -14.042], [3.297, 10.17, -14.029], [6.635, 6.343, -14.004], [5.583, 12.417, -13.98], [4.468, 4.432, -13.956], [2.362, 2.379, -13.949], [0.864, 8.432, -13.924], [2.278, 12.736, -12.315], [1.982, 5.584, -12.264], [7.944, 2.501, -12.191], [3.771, 2.33, -11.82], [3.884, 9.341, -11.837], [0.196, 9.096, -11.711], [6.156, 5.872, -11.735], [6.07, 12.645, -11.7], [0.153, 0.048, -11.519], [3.918, 6.894, -11.3], [5.944, 3.474, -11.126], [6.061, 10.28, -11.093], [4.022, 13.883, -11.035], [1.836, 3.52, -10.944], [2.005, 10.609, -10.989], [0.227, 6.8, -10.905], [0.027, 0.005, -8.804], [3.99, 6.941, -8.739], [5.999, 3.446, -8.636], [6.047, 10.365, -8.608], [4.024, 0.008, -8.579], [1.972, 3.466, -8.523], [1.989, 10.477, -8.545], [0.054, 6.913, -8.495], [6.068, 1.136, -7.809], [4.007, 4.639, -7.806], [6.01, 8.057, -7.804], [1.979, 1.127, -7.789], [8.003, 11.639, -7.798], [4.044, 11.58, -7.79], [2.045, 8.127, -7.781], [7.992, 4.602, -7.744], [6.02, 8.11, -5.325], [2.007, 8.11, -5.325], [8.027, 11.585, -5.325], [6.02, 1.158, -5.325], [4.013, 11.585, -5.325], [2.007, 1.158, -5.325], [8.027, 4.634, -5.325], [4.013, 4.634, -5.325], [0.0, 9.268, -4.506], [4.013, 9.268, -4.506], [2.007, 12.744, -4.506], [0.0, 2.317, -4.506], [6.02, 12.744, -4.506], [4.013, 2.317, -4.506], [2.007, 5.793, -4.506], [6.02, 5.793, -4.506], [8.027, 9.268, -2.048], [4.013, 9.268, -2.048], [2.007, 12.744, -2.048], [8.027, 2.317, -2.048], [6.02, 12.744, -2.048], [4.013, 2.317, -2.048], [2.007, 5.793, -2.048], [6.02, 5.793, -2.048], [2.007, 10.427, -1.229], [6.02, 10.427, -1.229], [4.013, 13.902, -1.229], [2.007, 3.476, -1.229], [0.0, 13.902, -1.229], [6.02, 3.476, -1.229], [4.013, 6.951, -1.229], [0.0, 6.951, -1.229], [2.007, 10.427, 1.229], [6.02, 10.427, 1.229], [4.013, 13.902, 1.229], [2.007, 3.476, 1.229], [8.027, 13.902, 1.229], [6.02, 3.476, 1.229], [4.013, 6.951, 1.229], [8.027, 6.951, 1.229], [4.013, 11.585, 2.048], [0.0, 11.585, 2.048], [6.02, 1.158, 2.048], [4.013, 4.634, 2.048], [2.007, 1.158, 2.048], [0.0, 4.634, 2.048], [6.02, 8.11, 2.048], [2.007, 8.11, 2.048], [4.013, 11.585, 4.506], [8.027, 11.585, 4.506], [6.02, 1.158, 4.506], [4.013, 4.634, 4.506], [2.007, 1.158, 4.506], [8.027, 4.634, 4.506], [6.02, 8.11, 4.506], [2.007, 8.11, 4.506], [6.02, 12.744, 5.325], [2.007, 12.744, 5.325], [0.0, 2.317, 5.325], [6.02, 5.793, 5.325], [4.013, 2.317, 5.325], [2.007, 5.793, 5.325], [0.0, 9.268, 5.325], [4.013, 9.268, 5.325], [2.001, 5.761, 7.781], [4.062, 2.29, 7.762], [3.967, 9.317, 7.789], [6.062, 5.829, 7.804], [-0.003, 2.324, 7.795], [2.01, 12.739, 7.779], [7.955, 9.253, 7.807], [6.0, 12.739, 7.81], [3.998, 6.978, 8.477], [2.065, 3.414, 8.561], [0.011, 13.897, 8.568], [1.91, 10.418, 8.604], [6.012, 3.527, 8.63], [3.999, 13.908, 8.655], [0.062, 6.953, 8.726], [5.961, 10.446, 8.722], [3.933, 7.043, 10.885], [2.101, 3.22, 11.013], [0.147, 13.89, 11.005], [1.714, 10.416, 11.064], [5.997, 3.587, 11.124], [4.049, 0.028, 11.171], [0.268, 6.967, 11.277], [5.922, 10.423, 11.267], [6.052, 7.964, 11.704], [6.195, 1.221, 11.718], [3.857, 4.782, 11.784], [0.183, 4.511, 11.756], [3.709, 11.572, 11.823], [7.854, 11.733, 12.197], [2.255, 8.253, 12.274], [2.032, 0.996, 12.253], [7.8, 9.569, 13.93], [2.369, 11.751, 13.955], [0.772, 3.833, 13.974], [5.547, 7.796, 13.983], [3.23, 5.608, 13.997], [6.591, 1.751, 14.011], [4.476, 13.741, 14.031], [3.346, 7.856, 15.014], [0.041, 11.758, 14.993], [2.296, 13.888, 15.109], [7.85, 0.393, 15.245], [1.098, 5.861, 15.211], [2.112, 2.46, 15.294], [5.72, 9.842, 15.23], [6.797, 3.883, 15.263], [6.664, 6.367, 15.308], [5.625, 12.345, 15.306], [3.282, 10.351, 15.336], [0.93, 8.358, 15.34], [4.561, 1.913, 15.287], [4.396, 4.384, 15.357], [1.552, 12.359, 16.864], [2.694, 6.408, 16.918], [4.951, 8.365, 16.928], [7.31, 10.358, 16.936], [0.388, 4.41, 16.978], [3.822, 0.402, 16.969], [6.133, 2.391, 17.01], [0.557, 1.899, 17.145], [1.698, 9.85, 17.16], [6.313, 13.792, 17.167], [5.129, 5.883, 17.185], [2.83, 3.898, 17.19], [7.416, 7.855, 17.177], [4.017, 11.817, 17.185], [5.022, 3.675, 18.382], [7.314, 5.664, 18.376], [1.598, 7.643, 18.347], [6.206, 11.606, 18.345], [3.882, 9.624, 18.355], [0.47, 13.588, 18.316], [2.729, 1.685, 18.357], [7.92, 2.653, 19.496], [2.181, 4.642, 19.505], [4.482, 6.624, 19.512], [1.046, 10.601, 19.488], [6.777, 8.615, 19.494], [3.343, 12.58, 19.488], [5.632, 0.668, 19.492], [5.71, 2.888, 20.654], [8.0, 4.875, 20.657], [2.272, 6.861, 20.648], [6.865, 10.829, 20.64], [4.567, 8.844, 20.644], [1.131, 12.814, 20.626], [3.419, 0.902, 20.641], [5.557, 5.386, 20.961], [7.847, 7.373, 20.954], [2.115, 9.354, 20.941], [6.71, 13.326, 20.938], [4.415, 11.34, 20.939], [0.967, 1.41, 20.946], [3.258, 3.398, 20.953], [7.273, 3.396, 22.485], [1.544, 5.384, 22.482], [3.84, 7.372, 22.482], [0.4, 11.34, 22.465], [6.131, 9.354, 22.477], [2.693, 13.326, 22.461], [4.981, 1.41, 22.476], [1.698, 2.884, 22.786], [3.992, 4.874, 22.785], [6.29, 6.856, 22.797], [2.848, 10.829, 22.77], [0.555, 8.843, 22.78], [5.142, 12.815, 22.768], [7.432, 0.898, 22.779], [6.202, 4.644, 23.934], [0.475, 6.621, 23.935], [2.766, 8.612, 23.935], [7.347, 12.58, 23.916], [5.057, 10.594, 23.926], [1.617, 0.662, 23.909], [3.908, 2.657, 23.928], [1.01, 3.664, 25.072], [3.325, 5.658, 25.074], [5.624, 7.63, 25.106], [2.167, 11.611, 25.04], [7.89, 9.621, 25.065], [4.451, 13.604, 25.049], [6.756, 1.68, 25.074]]}}, {"contact_face": "(010)", "contact_strains_percent": [6.4, -3.7], "area_angstrom2": 97.6, "formula": "Ge112P72W36", "electron_barrier_eV": 0.51, "hole_barrier_eV": 0.14, "interface_energy_J_per_m2": 1.63, "k_mesh": [4, 4, 1], "largest_force_eV_per_angstrom": 0.046, "relaxation_settled": true, "thickest_mixed_layer_angstrom": 0.0, "contact_atoms": 108, "contact_atoms_over_3.6_angstrom_from_the_semiconductors": 84, "structure_from_the_learned_potential": {"lattice_angstrom": [[-2.007, 10.427, 0.0], [-8.027, -6.951, 0.0], [2.042, 7.509, 43.446]], "species": ["W", "W", "W", "W", "W", "W", "P", "P", "P", "P", "P", "P", "P", "W", "W", "P", "W", "P", "P", "W", "P", "P", "W", "W", "P", "P", "P", "P", "P", "P", "Ge", "Ge", "Ge", "Ge", "Ge", "Ge", "Ge", "Ge", "Ge", "Ge", "Ge", "Ge", "Ge", "Ge", "Ge", "Ge", "Ge", "Ge", "Ge", "Ge", "Ge", "Ge", "Ge", "Ge", "Ge", "Ge", "Ge", "Ge", "Ge", "Ge", "Ge", "Ge", "Ge", "Ge", "Ge", "Ge", "Ge", "Ge", "Ge", "Ge", "Ge", "Ge", "Ge", "Ge", "Ge", "Ge", "Ge", "Ge", "Ge", "Ge", "Ge", "Ge", "Ge", "Ge", "Ge", "Ge", "Ge", "Ge", "Ge", "Ge", "Ge", "Ge", "Ge", "Ge", "Ge", "Ge", "Ge", "Ge", "Ge", "Ge", "Ge", "Ge", "Ge", "Ge", "Ge", "Ge", "Ge", "Ge", "Ge", "Ge", "Ge", "Ge", "Ge", "Ge", "Ge", "Ge", "Ge", "Ge", "Ge", "Ge", "Ge", "Ge", "Ge", "Ge", "Ge", "Ge", "Ge", "Ge", "Ge", "Ge", "Ge", "Ge", "Ge", "Ge", "Ge", "Ge", "Ge", "Ge", "Ge", "Ge", "Ge", "Ge", "P", "P", "P", "P", "P", "P", "W", "W", "P", "P", "W", "W", "P", "P", "P", "W", "W", "P", "P", "P", "P", "P", "P", "P", "W", "W", "W", "W", "W", "W", "P", "P", "P", "P", "P", "P", "P", "P", "P", "P", "P", "P", "W", "W", "W", "W", "W", "W", "P", "P", "P", "P", "P", "P", "P", "P", "P", "P", "P", "P", "W", "W", "W", "W", "W", "W", "P", "P", "P", "P", "P", "P", "P", "P", "P", "P", "P", "P"], "cartesian_positions_angstrom": [[-3.21, 2.733, -17.222], [-7.248, -0.735, -17.219], [-5.229, -3.091, -17.218], [-1.203, 0.408, -17.183], [-5.232, 5.029, -17.192], [-9.243, 1.568, -17.137], [-3.732, 0.29, -17.1], [-3.707, 8.362, -17.069], [-1.709, 6.022, -17.024], [-5.812, 2.633, -16.95], [-7.695, -3.282, -16.941], [-7.762, 4.856, -16.822], [-5.721, -1.462, -15.396], [-3.254, -1.331, -15.39], [-5.234, 0.964, -15.344], [-5.731, 6.635, -15.31], [-3.272, 6.761, -15.321], [-3.711, 4.292, -15.308], [-1.737, 1.991, -15.308], [-1.22, 4.438, -15.274], [-7.743, 0.79, -15.255], [-9.796, 3.16, -15.208], [-7.258, 3.234, -14.996], [-7.246, -4.757, -14.968], [-3.162, 0.719, -14.103], [-3.28, 8.863, -14.06], [-7.113, -2.471, -14.039], [-1.3, 6.489, -14.02], [-4.991, 2.94, -14.017], [-7.004, 5.432, -13.944], [-7.951, -4.772, -12.26], [-7.911, 2.431, -12.238], [-6.191, -1.338, -11.951], [-4.129, 2.5, -11.829], [-1.873, 5.895, -11.816], [-1.835, -1.199, -11.804], [-6.182, 5.782, -11.736], [-4.045, -0.015, -11.371], [-1.892, 3.453, -11.29], [-4.032, 6.897, -11.112], [-9.871, 3.477, -11.094], [-7.927, 0.171, -11.054], [-6.192, -3.548, -10.925], [-6.141, 3.499, -10.886], [-4.014, -0.015, -8.779], [-1.98, 3.458, -8.75], [-10.008, 3.484, -8.635], [-4.019, 6.927, -8.634], [-7.986, 0.047, -8.595], [-6.047, -3.477, -8.512], [-6.034, 3.476, -8.485], [-2.016, 1.148, -7.841], [-4.007, -2.298, -7.802], [-2.005, 8.116, -7.799], [-3.973, 4.612, -7.798], [-8.058, -2.295, -7.79], [-5.966, 1.139, -7.768], [-8.044, 4.634, -7.736], [-8.027, -2.317, -5.325], [-2.007, 8.11, -5.325], [-6.02, 1.158, -5.325], [-8.027, 4.634, -5.325], [-2.007, 1.158, -5.325], [-4.013, 4.634, -5.325], [-4.013, -2.317, -5.325], [-6.02, -1.158, -4.506], [-8.027, 2.317, -4.506], [-4.013, 2.317, -4.506], [-6.02, 5.793, -4.506], [-8.027, -4.634, -4.506], [-2.007, 5.793, -4.506], [-2.007, -1.158, -4.506], [-6.02, -1.158, -2.048], [-8.027, 2.317, -2.048], [-4.013, 2.317, -2.048], [-6.02, 5.793, -2.048], [-8.027, -4.634, -2.048], [-2.007, 5.793, -2.048], [-2.007, -1.158, -2.048], [-4.013, 0.0, -1.229], [-6.02, 3.476, -1.229], [-2.007, 3.476, -1.229], [-4.013, 6.951, -1.229], [-6.02, -3.476, -1.229], [-8.027, 0.0, -1.229], [-2.007, 10.427, -1.229], [-4.013, 0.0, 1.229], [-6.02, 3.476, 1.229], [-2.007, 3.476, 1.229], [-4.013, 6.951, 1.229], [-6.02, -3.476, 1.229], [-8.027, 0.0, 1.229], [0.0, 0.0, 1.229], [-2.007, 1.158, 2.048], [-4.013, 4.634, 2.048], [-8.027, -2.317, 2.048], [-2.007, 8.11, 2.048], [-4.013, -2.317, 2.048], [-6.02, 1.158, 2.048], [-8.027, 4.634, 2.048], [-2.007, 1.158, 4.506], [-4.013, 4.634, 4.506], [-8.027, -2.317, 4.506], [-2.007, 8.11, 4.506], [-4.013, -2.317, 4.506], [-6.02, 1.158, 4.506], [-8.027, 4.634, 4.506], [-8.027, -4.634, 5.325], [-2.007, 5.793, 5.325], [-6.02, -1.158, 5.325], [-8.027, 2.317, 5.325], [-2.007, -1.158, 5.325], [-4.013, 2.317, 5.325], [-6.02, 5.793, 5.325], [-4.059, 2.353, 7.76], [-1.979, -1.186, 7.77], [-1.984, 5.787, 7.78], [-6.058, 5.759, 7.784], [-6.015, -1.115, 7.8], [-8.029, -4.651, 7.806], [-8.018, 2.336, 7.829], [-3.95, 0.038, 8.533], [-4.033, 6.892, 8.543], [-2.038, 3.457, 8.544], [-6.025, -3.432, 8.618], [-2.022, 10.405, 8.691], [-8.033, 0.022, 8.692], [-6.026, 3.486, 8.756], [-3.771, 0.102, 10.959], [-2.135, 3.393, 10.966], [-4.038, 6.726, 10.975], [-6.019, -3.328, 11.087], [-0.125, -0.027, 11.195], [-8.056, 0.008, 11.199], [-6.038, 3.49, 11.328], [-3.844, -2.215, 11.746], [-8.204, -2.354, 11.76], [-5.853, 1.053, 11.791], [-8.165, 4.772, 11.827], [-2.175, 7.958, 11.953], [-3.958, 4.51, 12.252], [-1.926, 1.297, 12.257], [-3.243, -1.671, 13.965], [-0.948, 4.263, 13.959], [-6.979, -5.191, 14.007], [-3.03, 6.764, 14.04], [-5.252, 0.725, 14.042], [-7.148, 3.003, 14.088], [-3.198, 4.48, 14.967], [-1.218, 2.051, 14.986], [-3.743, 1.983, 15.191], [-1.686, -0.397, 15.236], [-5.187, 6.73, 15.251], [-5.227, -1.373, 15.283], [-5.677, -3.84, 15.28], [-5.723, 4.285, 15.286], [-7.688, -1.499, 15.308], [-9.21, 3.255, 15.329], [-7.228, 0.965, 15.377], [-1.659, 7.779, 15.399], [-1.705, 3.672, 16.812], [-3.643, 5.963, 16.927], [-7.78, -5.502, 16.932], [-3.678, -2.11, 16.999], [-5.668, 0.224, 17.048], [-7.705, 2.584, 17.088], [-3.183, 0.388, 17.117], [-5.177, 2.701, 17.167], [-7.194, -3.106, 17.176], [-3.197, 8.512, 17.202], [-7.185, 5.027, 17.203], [-9.199, -0.796, 17.211], [-0.992, 0.305, 18.32], [-4.978, -3.209, 18.361], [-2.953, 2.6, 18.27], [-6.983, -0.904, 18.378], [-4.954, 4.896, 18.321], [-9.014, 1.429, 18.392], [-7.973, -3.761, 19.505], [-3.958, -0.284, 19.514], [-1.949, 5.501, 19.514], [-5.959, 2.026, 19.528], [-3.963, 7.83, 19.52], [-7.97, 4.351, 19.523], [-8.2, -5.981, 20.636], [-4.188, -2.504, 20.654], [-2.174, 3.281, 20.621], [-6.189, -0.195, 20.661], [-4.18, 5.601, 20.637], [-8.195, 2.123, 20.667], [-2.696, 0.814, 20.944], [-6.707, -2.67, 20.941], [-4.69, 3.121, 20.952], [-8.71, -0.354, 20.944], [-6.7, 5.442, 20.951], [-2.698, 8.927, 20.947], [-0.689, 2.548, 22.47], [-4.699, -0.924, 22.501], [-2.688, 4.86, 22.466], [-6.698, 1.389, 22.499], [-4.698, 7.186, 22.477], [-8.711, 3.712, 22.481], [-8.191, -1.928, 22.773], [-4.18, 1.546, 22.808], [-2.174, 7.344, 22.765], [-6.182, 3.864, 22.793], [-2.181, -0.761, 22.791], [-6.189, -4.241, 22.778], [-1.95, 1.463, 23.916], [-5.962, -2.023, 23.926], [-3.947, 3.769, 23.909], [-7.967, 0.292, 23.913], [-5.959, 6.092, 23.909], [-1.952, 9.574, 23.908], [-0.975, 4.311, 25.053], [-4.963, 0.865, 25.164], [-2.997, 6.642, 25.042], [-6.964, 3.16, 25.11], [-3.003, -1.433, 25.11], [-6.994, -4.947, 25.066]]}, "structure_relaxed_in_r2scan": {"lattice_angstrom": [[-2.007, 10.427, 0.0], [-8.027, -6.951, 0.0], [2.056, 7.531, 43.371]], "species": ["W", "W", "W", "W", "W", "W", "P", "P", "P", "P", "P", "P", "P", "W", "W", "P", "W", "P", "P", "W", "P", "P", "W", "W", "P", "P", "P", "P", "P", "P", "Ge", "Ge", "Ge", "Ge", "Ge", "Ge", "Ge", "Ge", "Ge", "Ge", "Ge", "Ge", "Ge", "Ge", "Ge", "Ge", "Ge", "Ge", "Ge", "Ge", "Ge", "Ge", "Ge", "Ge", "Ge", "Ge", "Ge", "Ge", "Ge", "Ge", "Ge", "Ge", "Ge", "Ge", "Ge", "Ge", "Ge", "Ge", "Ge", "Ge", "Ge", "Ge", "Ge", "Ge", "Ge", "Ge", "Ge", "Ge", "Ge", "Ge", "Ge", "Ge", "Ge", "Ge", "Ge", "Ge", "Ge", "Ge", "Ge", "Ge", "Ge", "Ge", "Ge", "Ge", "Ge", "Ge", "Ge", "Ge", "Ge", "Ge", "Ge", "Ge", "Ge", "Ge", "Ge", "Ge", "Ge", "Ge", "Ge", "Ge", "Ge", "Ge", "Ge", "Ge", "Ge", "Ge", "Ge", "Ge", "Ge", "Ge", "Ge", "Ge", "Ge", "Ge", "Ge", "Ge", "Ge", "Ge", "Ge", "Ge", "Ge", "Ge", "Ge", "Ge", "Ge", "Ge", "Ge", "Ge", "Ge", "Ge", "Ge", "Ge", "P", "P", "P", "P", "P", "P", "W", "W", "P", "P", "W", "W", "P", "P", "P", "W", "W", "P", "P", "P", "P", "P", "P", "P", "W", "W", "W", "W", "W", "W", "P", "P", "P", "P", "P", "P", "P", "P", "P", "P", "P", "P", "W", "W", "W", "W", "W", "W", "P", "P", "P", "P", "P", "P", "P", "P", "P", "P", "P", "P", "W", "W", "W", "W", "W", "W", "P", "P", "P", "P", "P", "P", "P", "P", "P", "P", "P", "P"], "cartesian_positions_angstrom": [[-3.235, 2.705, -17.182], [-7.264, -0.772, -17.178], [-5.253, -3.126, -17.182], [-1.207, 0.397, -17.157], [-5.256, 4.987, -17.14], [-9.255, 1.553, -17.104], [-3.736, 0.253, -17.047], [-3.73, 8.333, -17.016], [-1.743, 6.004, -16.973], [-5.807, 2.568, -16.907], [-7.735, -3.278, -16.905], [-7.791, 4.824, -16.779], [-5.734, -1.497, -15.415], [-3.258, -1.358, -15.34], [-5.221, 0.923, -15.288], [-5.769, 6.597, -15.333], [-3.292, 6.748, -15.285], [-3.747, 4.263, -15.308], [-1.742, 1.975, -15.335], [-1.235, 4.44, -15.224], [-7.769, 0.763, -15.268], [-9.8, 3.151, -15.221], [-7.237, 3.212, -14.964], [-7.256, -4.74, -14.948], [-3.111, 0.712, -14.083], [-3.261, 8.872, -14.042], [-7.09, -2.439, -14.026], [-1.294, 6.518, -14.008], [-4.968, 2.909, -13.99], [-6.99, 5.433, -13.938], [-7.965, -4.781, -12.239], [-7.924, 2.444, -12.236], [-6.191, -1.322, -11.919], [-4.129, 2.49, -11.782], [-1.869, 5.91, -11.786], [-1.837, -1.146, -11.78], [-6.177, 5.796, -11.723], [-4.04, -0.006, -11.31], [-1.889, 3.449, -11.277], [-4.032, 6.932, -11.124], [-9.86, 3.486, -11.057], [-7.934, 0.196, -11.046], [-6.195, -3.553, -10.929], [-6.144, 3.503, -10.887], [-4.03, -0.017, -8.737], [-1.988, 3.469, -8.732], [-10.009, 3.484, -8.606], [-4.024, 6.928, -8.634], [-7.985, 0.056, -8.584], [-6.054, -3.475, -8.511], [-6.045, 3.484, -8.48], [-2.019, 1.152, -7.842], [-4.01, -2.308, -7.802], [-2.007, 8.113, -7.799], [-3.982, 4.619, -7.803], [-8.057, -2.291, -7.792], [-5.975, 1.149, -7.761], [-8.048, 4.637, -7.729], [-8.027, -2.317, -5.325], [-2.007, 8.11, -5.325], [-6.02, 1.158, -5.325], [-8.027, 4.634, -5.325], [-2.007, 1.158, -5.325], [-4.013, 4.634, -5.325], [-4.013, -2.317, -5.325], [-6.02, -1.158, -4.506], [-8.027, 2.317, -4.506], [-4.013, 2.317, -4.506], [-6.02, 5.793, -4.506], [-8.027, -4.634, -4.506], [-2.007, 5.793, -4.506], [-2.007, -1.158, -4.506], [-6.02, -1.158, -2.048], [-8.027, 2.317, -2.048], [-4.013, 2.317, -2.048], [-6.02, 5.793, -2.048], [-8.027, -4.634, -2.048], [-2.007, 5.793, -2.048], [-2.007, -1.158, -2.048], [-4.013, 0.0, -1.229], [-6.02, 3.476, -1.229], [-2.007, 3.476, -1.229], [-4.013, 6.951, -1.229], [-6.02, -3.476, -1.229], [-8.027, 0.0, -1.229], [-2.007, 10.427, -1.229], [-4.013, 0.0, 1.229], [-6.02, 3.476, 1.229], [-2.007, 3.476, 1.229], [-4.013, 6.951, 1.229], [-6.02, -3.476, 1.229], [-8.027, 0.0, 1.229], [0.0, 0.0, 1.229], [-2.007, 1.158, 2.048], [-4.013, 4.634, 2.048], [-8.027, -2.317, 2.048], [-2.007, 8.11, 2.048], [-4.013, -2.317, 2.048], [-6.02, 1.158, 2.048], [-8.027, 4.634, 2.048], [-2.007, 1.158, 4.506], [-4.013, 4.634, 4.506], [-8.027, -2.317, 4.506], [-2.007, 8.11, 4.506], [-4.013, -2.317, 4.506], [-6.02, 1.158, 4.506], [-8.027, 4.634, 4.506], [-8.027, -4.634, 5.325], [-2.007, 5.793, 5.325], [-6.02, -1.158, 5.325], [-8.027, 2.317, 5.325], [-2.007, -1.158, 5.325], [-4.013, 2.317, 5.325], [-6.02, 5.793, 5.325], [-4.045, 2.348, 7.755], [-1.983, -1.184, 7.772], [-1.98, 5.791, 7.785], [-6.052, 5.778, 7.778], [-6.016, -1.112, 7.8], [-8.016, -4.644, 7.813], [-8.022, 2.337, 7.829], [-3.952, 0.035, 8.528], [-4.025, 6.893, 8.548], [-2.023, 3.458, 8.542], [-6.012, -3.42, 8.621], [-2.022, 10.404, 8.678], [-8.025, 0.027, 8.688], [-6.02, 3.494, 8.703], [-3.789, 0.136, 10.956], [-2.103, 3.396, 10.967], [-4.019, 6.735, 10.984], [-5.999, -3.352, 11.106], [-0.128, -0.009, 11.188], [-8.043, 0.02, 11.21], [-5.987, 3.528, 11.254], [-3.824, -2.19, 11.719], [-8.173, -2.35, 11.765], [-5.859, 1.112, 11.794], [-8.124, 4.728, 11.808], [-2.161, 7.977, 11.955], [-3.92, 4.514, 12.227], [-1.924, 1.302, 12.263], [-3.22, -1.628, 13.952], [-0.915, 4.282, 13.974], [-6.941, -5.208, 14.004], [-3.007, 6.831, 14.056], [-5.215, 0.763, 14.055], [-7.134, 3.011, 14.099], [-3.195, 4.535, 14.958], [-1.183, 2.049, 14.978], [-3.73, 2.0, 15.229], [-1.706, -0.409, 15.278], [-5.2, 6.746, 15.229], [-5.227, -1.377, 15.251], [-5.71, -3.853, 15.297], [-5.723, 4.295, 15.322], [-7.713, -1.519, 15.362], [-9.206, 3.23, 15.309], [-7.228, 0.953, 15.336], [-1.677, 7.764, 15.457], [-1.723, 3.665, 16.789], [-3.675, 5.987, 16.917], [-7.78, -5.539, 16.921], [-3.703, -2.11, 16.967], [-5.68, 0.211, 17.004], [-7.701, 2.56, 17.052], [-3.19, 0.394, 17.106], [-5.176, 2.716, 17.148], [-7.21, -3.127, 17.151], [-3.205, 8.497, 17.196], [-7.205, 5.018, 17.178], [-9.213, -0.811, 17.204], [-0.998, 0.283, 18.329], [-4.996, -3.206, 18.349], [-2.96, 2.602, 18.273], [-6.989, -0.91, 18.362], [-4.974, 4.911, 18.324], [-9.007, 1.416, 18.384], [-7.972, -3.766, 19.491], [-3.957, -0.283, 19.487], [-1.951, 5.495, 19.5], [-5.956, 2.025, 19.495], [-3.961, 7.826, 19.503], [-7.965, 4.346, 19.502], [-8.208, -5.992, 20.618], [-4.196, -2.513, 20.628], [-2.184, 3.271, 20.605], [-6.195, -0.201, 20.633], [-4.192, 5.592, 20.621], [-8.199, 2.115, 20.642], [-2.701, 0.803, 20.934], [-6.714, -2.675, 20.931], [-4.7, 3.118, 20.937], [-8.717, -0.36, 20.936], [-6.709, 5.439, 20.939], [-2.7, 8.916, 20.94], [-0.696, 2.534, 22.437], [-4.704, -0.93, 22.456], [-2.703, 4.852, 22.432], [-6.698, 1.384, 22.454], [-4.708, 7.18, 22.44], [-8.712, 3.702, 22.442], [-8.208, -1.946, 22.748], [-4.182, 1.541, 22.771], [-2.185, 7.328, 22.741], [-6.189, 3.858, 22.757], [-2.187, -0.774, 22.762], [-6.203, -4.253, 22.751], [-1.947, 1.45, 23.889], [-5.966, -2.021, 23.893], [-3.952, 3.764, 23.881], [-7.964, 0.286, 23.883], [-5.965, 6.091, 23.88], [-1.945, 9.561, 23.878], [-0.98, 4.303, 25.015], [-4.958, 0.865, 25.104], [-2.989, 6.631, 25.003], [-6.973, 3.176, 25.051], [-2.997, -1.454, 25.057], [-7.006, -4.942, 25.024]]}}], "notes_on_the_results": {"notes": ["at hole barriers under 0.02 eV the Fermi level is inside r²SCAN's own valence band, whose holes may hold the barrier up"]}, "run_times": ["structure search with the learned potential PET-MAD, 4 runs (220 to 254 atoms): 1,002 to 1,340 s each on 16 vCPUs (AMD EPYC).", "r²SCAN relaxation in our DFT code, 3 runs (220 to 254 atoms): 275 to 680 s each on 60 vCPUs (AMD EPYC).", "r²SCAN single point in our DFT code (238 atoms): 1,377 s on 60 vCPUs (AMD EPYC).", "r²SCAN single point in our DFT code, 2 runs (220 to 254 atoms): 328 to 398 s each on 60 vCPUs (AMD EPYC)."]}